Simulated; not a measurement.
{"material": "monolayer α-In₂Se₃ (tetrahedral In down) on TaN(100)", "family": "contacts to monolayer semiconductors", "design": {"channel": "tetra-down-In2Se3", "contact": "TaN", "face": null}, "method": "r²SCAN+rVV10 with PAW at 420 eV and 0.1 eV of Gaussian smearing relaxes one sheet on a slab at least 6.5 Å thick, from a structure that the learned potential PET-MAD has chosen and relaxed. A metal's values are the mean of two thicknesses. The free sheet's band edges are HSE06's, with spin–orbit shifts from r²SCAN in VASP.", "check_against_measurements": {"summary": "Against published spectra of 18 monolayers on clean conductors (such as those of Bruix et al.), hole barriers were 0.20 eV off (root mean square, and 0.64 at worst), and the change from one channel to another 0.13 eV off, while three monolayer transistors' electron barriers (Xing et al. and Liu et al.) were 0.16 to 0.63 eV under the calculated ones. The change from one contact to another is much less sure: in those spectra it was 0.23 eV off, no better than predicting no change (0.20), and in devices, mostly of thicker flakes that were calculated as one sheet, it was 0.34 eV off against 0.42, a gain that rests on one laboratory's series, with only 5 of 14 large calculated changes measured at half their size or more. One more measured contact gave no result, as its relaxation didn't settle. A later comparison, with one spectrum each of MoSSe, WSSe, PtTe₂, phosphorene, arsenene and PbI₂ (such as that of Sakano et al.), was worse: their hole barriers were 0.38 eV off (0.73 for phosphorene), and a change of channel 0.41 eV, against 0.73 for predicting none. Beyond those, only the dichalcogenides of Mo and W, PtSe₂, InSe and GaSe were compared. The other properties, the metallic compounds and most of the other contacts weren't.", "properties": {"electron barrier": {"bar": "missed, with an error of 0.23 eV in a change of contact in spectra, against 0.20 for predicting no change, though it met the bar in devices and, over all the spectra, for a change of channel", "least_change_taken_as_resolved": "0.45 eV"}, "hole barrier": {"bar": "missed, with an error of 0.23 eV in a change of contact in spectra, against 0.20 for predicting no change, though it met the bar in devices and, over all the spectra, for a change of channel", "least_change_taken_as_resolved": "0.45 eV"}}, "failed": {"a barrier's change between two contacts, against spectra": "an error in a change of 0.23 eV, against a bar of 0.40 and 0.20 for predicting no change, though it beat that against devices"}}, "no_result": "The atoms were still rearranging after 32 steps of relaxation.", "run_times": ["starting structure from the learned potential PET-MAD, 2 runs (183 to 215 atoms): 234 to 242 s each on 16 vCPUs (AMD EPYC).", "r²SCAN+rVV10 relaxation in our DFT code, 4 runs (183 to 215 atoms): 5,507 to 5,881 s each on 60 vCPUs (AMD EPYC).", "r²SCAN+rVV10 single point in our DFT code (183 atoms): 318 s on 60 vCPUs (AMD EPYC).", "r²SCAN+rVV10 single points on the whole and its two parts in our DFT code (183 atoms): 486 s on 60 vCPUs (AMD EPYC)."]}